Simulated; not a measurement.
{"material": "amorphous Hf₀.₉Er₀.₁O₁.₉₅ on 4H-SiC", "family": "amorphous insulators on GaN and silicon carbide", "design": {"channel": "4H-SiC", "host": "Hf", "guest": "Er", "share": 0.1, "nitrogen": 0}, "what": "one cell of amorphous Hf₀.₉Er₀.₁O₁.₉₅", "formula": "Er4Hf31O68", "method": "Quenched from the melt with the learned potential PET-MAD, which also gave the vibrations, and relaxed with its cell in r²SCAN (our DFT code). The gap with vibrations is from one snapshot, so its difference from the gap at rest is noisy. A gap is at Γ. It passes over one filled level for every 20 anions, and up to as many empty ones that are spread over fewer than ten atoms. The optical permittivity is from r²SCAN in VASP.", "check_against_measurements": {"summary": "Barriers for holes were compared with 18 photoemission values from three groups, mostly of simple oxides on GaN. A change of insulator within one group's values was 0.63 eV off, against 1.03 eV for predicting no change, but among the metal oxides alone it was hardly better than predicting no change. Barriers for electrons failed the same check (1.6 eV off, no better than no change), and oxynitrides, the interface's own dipole and the other properties are unchecked.", "properties": {"barrier for holes": {"bar": "missed, with an error in a change of 0.63 eV, where 0.5 was allowed and predicting no change gives 1.03", "least_change_taken_as_resolved": "0.65 eV"}}, "failed": {"barrier for electrons": "an error in a change of 1.63 eV, against a bar of 0.50 and 1.60 for predicting no change"}}, "known_limit": "Against 12 measured cases on GaN and SiC, ten of this method's conduction edges were within about 0.8 eV, as often high as low. MgO's was about 3 eV too low, and that of an oxide of Al and Ti 1.5 eV too high. So a change in the barrier for electrons between insulators was no better than predicting none. Where our DFT code holds a lanthanide's 4f shell in the core, it uses pslibrary's PAW files with an added f projector. That projector was set by agreement with VASP, so a repeat in VASP isn't wholly independent.", "caveats": ["The learned potential treated Er as Y. DFT has Er with its 4f shell in the core, so the edges leave out any 4f levels.", "By our own rule, a cell is partly crystallised if its cations' strongest Bragg peak is over half a perfect crystal's. Glassy ones have 0.15 to 0.4 of it, and some lie between.", "The hybrid's gaps of these glasses can miss those of real films by about 2 eV either way. Silica's is 9.9 eV against a measured 8.9 (Afanas'ev and Stesmans, 2000), and MgO's barriers on GaN are 2.3 eV for holes and 0.1 for electrons, against a measured 1.2 and 2.8 (Supardan and colleagues, 2019)."], "quench_ps": 13.8, "partly_crystallised": false, "density_g_cm3": 8.727, "optical_permittivity_zz": 3.991, "gap_ev": {"r2scan": 4.475, "hse06": 5.525, "dielectric_dependent_pbe0": 6.285, "dielectric_dependent_pbe0_with_vibrations": 5.984}, "cations": {"Er": {"anions_around": 6.75, "median_bond_angstrom": 2.3}, "Hf": {"anions_around": 6.0, "median_bond_angstrom": 2.083}}, "largest_force_left_ev_angstrom": 0.032, "structure_from_learned_potential": {"lattice_angstrom": [[11.179, 0.0, 0.0], [0.0, 11.179, 0.0], [0.0, 0.0, 11.179]], "sites_fractional": [["Er", 0.8985, 0.0912, 0.1339], ["Hf", 0.3176, 0.3732, 0.3994], ["O", 0.1384, 0.7354, 0.2439], ["O", 0.6633, 0.7812, 0.3442], ["O", 0.3939, 0.4272, 0.256], ["O", 0.0445, 0.938, 0.1165], ["O", 0.9382, 0.1983, 0.5424], ["Hf", 0.295, 0.7373, 0.142], ["O", 0.3785, 0.1875, 0.4073], ["O", 0.9235, 0.6707, 0.2696], ["Er", 0.5257, 0.6549, 0.8618], ["O", 0.7878, 0.4599, 0.2151], ["Hf", 0.3322, 0.6242, 0.5829], ["O", 0.3781, 0.2046, 0.7581], ["Hf", 0.652, 0.511, 0.5689], ["Hf", 0.7792, 0.906, 0.7439], ["Hf", 0.7156, 0.5061, 0.0555], ["O", 0.7416, 0.9358, 0.567], ["O", 0.9898, 0.5041, 0.5017], ["O", 0.0314, 0.4301, 0.0748], ["Hf", 0.5391, 0.1075, 0.7661], ["O", 0.941, 0.0103, 0.3381], ["Hf", 0.3031, 0.8775, 0.7019], ["O", 0.5048, 0.6165, 0.5356], ["O", 0.1317, 0.8408, 0.7714], ["Hf", 0.0233, 0.808, 0.6251], ["O", 0.8926, 0.7391, 0.719], ["O", 0.5107, 0.0943, 0.5871], ["O", 0.8278, 0.8877, 0.1708], ["O", 0.5009, 0.9283, 0.3985], ["O", 0.8092, 0.4964, 0.689], ["Er", 0.0658, 0.1397, 0.6949], ["O", 0.0742, 0.0756, 0.8852], ["Hf", 0.7666, 0.7902, 0.0379], ["O", 0.375, 0.2609, 0.0608], ["Hf", 0.5356, 0.8486, 0.2377], ["Hf", 0.4163, 0.3864, 0.7458], ["O", 0.7154, 0.6453, 0.9096], ["O", 0.6421, 0.4855, 0.3818], ["O", 0.0809, 0.5044, 0.2722], ["O", 0.0504, 0.5354, 0.8483], ["Hf", 0.0724, 0.9054, 0.9405], ["Hf", 0.9804, 0.8503, 0.2665], ["O", 0.949, 0.2983, 0.7528], ["O", 0.3367, 0.7014, 0.7624], ["O", 0.5507, 0.0382, 0.213], ["Hf", 0.3933, 0.4448, 0.0833], ["O", 0.72, 0.0707, 0.7995], ["O", 0.4966, 0.0881, 0.955], ["O", 0.4298, 0.702, 0.2423], ["O", 0.8976, 0.6434, 0.0239], ["O", 0.2559, 0.9803, 0.9593], ["Hf", 0.8711, 0.5907, 0.8277], ["O", 0.7544, 0.3563, 0.5148], ["Hf", 0.7455, 0.2431, 0.9126], ["Hf", 0.3277, 0.1695, 0.5827], ["O", 0.8905, 0.2512, 0.2653], ["O", 0.7416, 0.6499, 0.5122], ["O", 0.2536, 0.5423, 0.4393], ["Hf", 0.2313, 0.6008, 0.8726], ["O", 0.2286, 0.0235, 0.627], ["O", 0.6974, 0.6656, 0.1527], ["Hf", 0.0855, 0.62, 0.4124], ["O", 0.3743, 0.7396, 0.9732], ["O", 0.1317, 0.7283, 0.9952], ["O", 0.1087, 0.1931, 0.1215], ["O", 0.2456, 0.558, 0.0763], ["O", 0.8224, 0.4283, 0.9197], ["Hf", 0.4289, 0.9226, 0.979], ["Hf", 0.5539, 0.1805, 0.1042], ["Hf", 0.0128, 0.3538, 0.9129], ["O", 0.911, 0.2227, 0.9834], ["O", 0.5973, 0.2744, 0.7995], ["O", 0.9999, 0.7949, 0.4458], ["O", 0.3798, 0.8069, 0.5649], ["O", 0.1763, 0.293, 0.8865], ["O", 0.2741, 0.4997, 0.7051], ["O", 0.4401, 0.9411, 0.7918], ["O", 0.5507, 0.5064, 0.732], ["O", 0.643, 0.3321, 0.038], ["O", 0.5795, 0.2567, 0.2722], ["Hf", 0.9131, 0.3747, 0.5928], ["Hf", 0.2224, 0.1609, 0.9917], ["Er", 0.588, 0.8025, 0.5319], ["Hf", 0.0494, 0.3284, 0.2312], ["O", 0.8792, 0.8819, 0.9128], ["O", 0.4139, 0.3601, 0.5647], ["O", 0.3669, 0.4822, 0.8994], ["O", 0.1826, 0.2602, 0.5987], ["O", 0.1688, 0.2981, 0.3505], ["O", 0.7187, 0.1226, 0.049], ["Hf", 0.854, 0.0544, 0.4846], ["Hf", 0.7487, 0.6252, 0.3253], ["O", 0.7149, 0.1409, 0.4142], ["O", 0.6379, 0.8041, 0.743], ["Hf", 0.0462, 0.6043, 0.1203], ["O", 0.1594, 0.7009, 0.5741], ["Hf", 0.7295, 0.3275, 0.3334], ["Hf", 0.5372, 0.1018, 0.3918], ["O", 0.9523, 0.9753, 0.642], ["O", 0.5385, 0.5373, 0.0366], ["O", 0.5925, 0.8501, 0.0394], ["O", 0.3684, 0.902, 0.1495]]}, "structure_after_r2scan": {"lattice_angstrom": [[10.952, -0.293, 0.263], [-0.293, 11.275, 0.208], [0.263, 0.208, 11.252]], "sites_fractional": [["Er", 0.9055, 0.0957, 0.1383], ["Hf", 0.3175, 0.3783, 0.4034], ["O", 0.1322, 0.7344, 0.246], ["O", 0.661, 0.7771, 0.3393], ["O", 0.3756, 0.4226, 0.2438], ["O", 0.0462, 0.9449, 0.1118], ["O", 0.9319, 0.2038, 0.555], ["Hf", 0.2951, 0.7345, 0.1475], ["O", 0.3813, 0.1913, 0.4163], ["O", 0.9126, 0.6711, 0.2752], ["Er", 0.5203, 0.6356, 0.8488], ["O", 0.7838, 0.4618, 0.2145], ["Hf", 0.3194, 0.6323, 0.5768], ["O", 0.4079, 0.213, 0.7625], ["Hf", 0.6156, 0.4916, 0.5671], ["Hf", 0.7748, 0.8797, 0.73], ["Hf", 0.7133, 0.51, 0.0574], ["O", 0.744, 0.9279, 0.5591], ["O", 0.9795, 0.4975, 0.5176], ["O", 0.0436, 0.4294, 0.0788], ["Hf", 0.5648, 0.1127, 0.7637], ["O", 0.9407, 0.0127, 0.3336], ["Hf", 0.3196, 0.8827, 0.6999], ["O", 0.492, 0.6141, 0.5262], ["O", 0.1443, 0.8273, 0.7743], ["Hf", 0.037, 0.8227, 0.6165], ["O", 0.9026, 0.7362, 0.7055], ["O", 0.5186, 0.0966, 0.587], ["O", 0.8271, 0.8867, 0.1676], ["O", 0.5114, 0.9269, 0.4003], ["O", 0.7927, 0.4947, 0.7041], ["Er", 0.0622, 0.1474, 0.6961], ["O", 0.0844, 0.0773, 0.877], ["Hf", 0.7665, 0.7894, 0.0388], ["O", 0.3778, 0.2587, 0.0531], ["Hf", 0.5359, 0.8543, 0.2387], ["Hf", 0.3464, 0.3872, 0.7445], ["O", 0.7137, 0.6457, 0.908], ["O", 0.62, 0.4706, 0.3796], ["O", 0.0616, 0.4999, 0.2819], ["O", 0.0513, 0.5521, 0.8541], ["Hf", 0.0753, 0.9054, 0.9394], ["Hf", 0.9765, 0.8515, 0.2668], ["O", 0.9557, 0.3035, 0.7645], ["O", 0.349, 0.7053, 0.7539], ["O", 0.543, 0.0423, 0.213], ["Hf", 0.376, 0.4419, 0.0714], ["O", 0.7088, 0.0144, 0.8024], ["O", 0.5124, 0.0937, 0.9508], ["O", 0.4231, 0.7076, 0.254], ["O", 0.8886, 0.6367, 0.0327], ["O", 0.2652, 0.9847, 0.9574], ["Hf", 0.8696, 0.5933, 0.8243], ["O", 0.736, 0.3536, 0.5179], ["Hf", 0.773, 0.2593, 0.9217], ["Hf", 0.3487, 0.1705, 0.5936], ["O", 0.8941, 0.2528, 0.2654], ["O", 0.7258, 0.6308, 0.5069], ["O", 0.244, 0.5402, 0.4385], ["Hf", 0.2257, 0.6339, 0.8793], ["O", 0.2325, 0.026, 0.6306], ["O", 0.6826, 0.6602, 0.1519], ["Hf", 0.074, 0.6171, 0.4165], ["O", 0.3748, 0.7435, 0.9674], ["O", 0.1264, 0.7364, 0.0051], ["O", 0.1199, 0.1928, 0.1271], ["O", 0.2395, 0.5672, 0.084], ["O", 0.8396, 0.435, 0.9315], ["Hf", 0.4411, 0.9236, 0.9741], ["Hf", 0.5556, 0.1837, 0.1001], ["Hf", 0.0342, 0.3713, 0.9122], ["O", 0.9375, 0.2292, 0.9882], ["O", 0.6872, 0.2472, 0.7715], ["O", 0.9957, 0.7983, 0.4448], ["O", 0.3837, 0.8133, 0.5592], ["O", 0.1994, 0.3048, 0.8847], ["O", 0.239, 0.5163, 0.6995], ["O", 0.4552, 0.944, 0.7895], ["O", 0.5174, 0.4854, 0.7336], ["O", 0.644, 0.3365, 0.0263], ["O", 0.5837, 0.2548, 0.267], ["Hf", 0.885, 0.3726, 0.6111], ["Hf", 0.2268, 0.1578, 0.9881], ["Er", 0.5904, 0.7913, 0.5235], ["Hf", 0.0607, 0.3255, 0.2368], ["O", 0.89, 0.8658, 0.9056], ["O", 0.4185, 0.3717, 0.5616], ["O", 0.3422, 0.4989, 0.8953], ["O", 0.2121, 0.2715, 0.6421], ["O", 0.1625, 0.2975, 0.3706], ["O", 0.7301, 0.1335, 0.0569], ["Hf", 0.8568, 0.0597, 0.4827], ["Hf", 0.7306, 0.6182, 0.3246], ["O", 0.7169, 0.1407, 0.4128], ["O", 0.6301, 0.7701, 0.7237], ["Hf", 0.0351, 0.6006, 0.1292], ["O", 0.1574, 0.7091, 0.5572], ["Hf", 0.7285, 0.3271, 0.3364], ["Hf", 0.537, 0.1008, 0.3881], ["O", 0.9582, 0.9799, 0.6348], ["O", 0.5293, 0.5305, 0.0289], ["O", 0.599, 0.8589, 0.0456], ["O", 0.3711, 0.9, 0.1439]]}, "run_times": ["r²SCAN and HSE06 on the channel's crystal in our DFT code (8 atoms): 8 s on 16 vCPUs (Intel Xeon).", "melt, quench and vibrations of the glass with PET-MAD, 6 runs (103 atoms): 1,896 to 2,025 s each on 4 vCPUs (AMD EPYC).", "r²SCAN relaxation of the glass in our DFT code, 6 runs (103 atoms): 362 to 1,810 s each on 16 vCPUs (Intel Xeon).", "levels of the glass in our DFT code, once with HSE06 and twice with dielectric-dependent PBE0, 6 runs (103 atoms): 726 to 2,652 s each on 16 vCPUs (Intel Xeon).", "melt and quench of the insulator on the channel with PET-MAD, 10 runs (283 atoms): 1,172 to 6,024 s each on 16 vCPUs (AMD EPYC).", "r²SCAN relaxation of the stack in our DFT code, 10 runs (379 atoms): 247 to 1,017 s each on 16 vCPUs (Intel Xeon)."]}